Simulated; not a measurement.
{"formula": "Ba2NiPd3Sb4", "space_group": "P-4m2", "property": "relaxed structure and formation energy", "method": {"name": "r²SCAN", "program": "dft", "known_error": "On compounds other than oxides and halides in our tests, it missed measured formation enthalpies by 0.06 eV per atom and volumes by 1.6% on average. Its competing phases and elements may have used any of our builds. Put on one zero, their energies agreed within 0.13 meV per atom in nine of ten, but about one magnetic run in fifty ended in another state."}, "notes": ["A learned potential took the relaxation's first steps, and DFT finished it. No distortion of lower symmetry was looked for, except any that an order of spins or orbitals brings, so the crystal may be unstable against one.", "The values with spin–orbit coupling rest on a further run, with no atom moved. All the others leave it out.", "The hull is built from a list of measured and predicted phases of these elements, in the same method. Most of those were relaxed by a learned potential and then loosely by DFT, which in a few left the potential's cell as it was.", "In our tests the cohesive energies of 22 transition metals missed by 0.4 eV per atom on average, and a compound carries its elements' errors in proportion.", "The states at the Fermi level are averaged over about 0.1 eV.", "A label such as Pd1 counts that element's sites, in the structure's order.", "Our list of phases has no other structure of this formula, so none was compared."], "values": {"formation_energy_eV_per_atom": -0.775, "energy_above_hull_meV_per_atom": 25, "cohesive_energy_eV_per_atom": 3.9, "band_gap_eV": 0.0, "states_at_fermi_level_per_eV_per_atom": 0.54, "unenhanced_sommerfeld_coefficient_mJ_per_K2_per_mol_of_atoms": 1.28, "density_g_per_cm3": 7.87, "volume_Å3_per_atom": 24.06, "magnetic_order": "none", "formation_energy_with_spin_orbit_eV_per_atom": -0.771, "band_gap_with_spin_orbit_eV": 0.0, "states_at_fermi_level_with_spin_orbit_per_eV_per_atom": 0.54, "dimensions_of_bonding": 3, "is_polar": false, "nearest_neighbours_Å": {"Ni–Sb": 2.68, "Pd–Sb": 2.68, "Ba–Ni": 3.52}, "neighbours": {"Ba": "2 Ni at 3.52 Å, 6 Pd (2 at 3.52 and 4 at 3.63 Å) and 8 Sb (4 at 3.61 and 4 at 3.64 Å) [1 more Sb at 3.87 Å]", "Ni": "4 Sb at 2.68 Å, 4 Pd at 3.34 Å and 4 Ba at 3.52 Å", "Pd1": "4 Sb at 2.68 Å, 4 Ni at 3.34 Å and 4 Ba at 3.52 Å", "Pd2": "5 Sb (4 at 2.73 and 1 at 2.77 Å) and 4 Ba at 3.63 Å", "Sb1 and Sb2": "4 Pd at 2.73 Å, 4 Sb at 3.34 Å and 4 Ba at 3.64 Å", "Sb3": "2 Ni at 2.68 Å, 3 Pd (2 at 2.68 and 1 at 2.77 Å) and 4 Ba at 3.61 Å [1 more Ba at 3.87 Å]"}, "lowest_mixture_of_other_formulas": [{"formula": "BaPd2Sb2", "space_group": "P4/nmm", "share_of_atoms": 0.75, "formation_energy_eV_per_atom": -0.866, "structure_is_from": "the Materials Project"}, {"formula": "BaNi2Sb2", "space_group": "C2/m", "share_of_atoms": 0.25, "formation_energy_eV_per_atom": -0.601, "structure_is_by_analogy": true}], "energy_above_that_mixture_meV_per_atom": 25}, "structure": {"cell": {"a": 4.725, "c": 10.774}, "sites": [["Ba", "2g", 0, 0.5, 0.2426], ["Ni", "1a", 0, 0, 0], ["Pd", "1b", 0.5, 0.5, 0], ["Pd", "2g", 0, 0.5, 0.6264], ["Sb", "1c", 0.5, 0.5, 0.5], ["Sb", "1d", 0, 0, 0.5], ["Sb", "2g", 0, 0.5, 0.8832]], "relaxed_in": "r²SCAN", "before_relaxation": {"source": "a calculated one from the Alexandria database", "space_group": "P-4m2", "cell": {"a": 4.759, "c": 10.847}, "sites": [["Ba", "2g", 0, 0.5, 0.242], ["Ni", "1a", 0, 0, 0], ["Pd", "1b", 0.5, 0.5, 0], ["Pd", "2g", 0, 0.5, 0.6279], ["Sb", "1c", 0.5, 0.5, 0.5], ["Sb", "1d", 0, 0, 0.5], ["Sb", "2g", 0, 0.5, 0.8833]]}}, "notes_on_the_results": {"notes": ["The formation energy is relative to bcc Ba, ferromagnetic fcc Ni, fcc Pd (ferromagnetic in r²SCAN, unlike the real metal; the moments lower that metal by about 10 meV per Pd atom) and rhombohedral Sb.", "No lower state came from starting with parallel or opposed spins."]}, "run_times": {"relaxation_and_ground_state": ["The learned potential PET-OMat, first guess at the structure, which DFT may not use (10 atoms): 10 s on 4 vCPUs (AMD EPYC).", "r²SCAN single point, 8 runs: from 11 s (10 atoms, 128 k-points, light settings) to 59 s (20 atoms, 64 k-points, spin-polarised, light settings) on 4 vCPUs (AMD EPYC), summing to 3.9 min.", "r²SCAN single point (20 atoms, 64 k-points, spin-polarised, light settings): 23 s on 16 vCPUs (AMD EPYC).", "r²SCAN relaxation, 2 runs (10 atoms): 13 s (192 k-points, 4 steps) and 14 s (384 k-points, 3 steps) on 16 vCPUs (AMD EPYC).", "r²SCAN single point with band energies (10 atoms, 196 k-points, bands at 111 k-points): 16 s on 16 vCPUs (AMD EPYC).", "r²SCAN single point with density of states (10 atoms, 72 k-points, 576-point k-mesh for the density of states): 23 s on 4 vCPUs (AMD EPYC).", "r²SCAN+SOC single point with density of states (10 atoms, 72 k-points, 576-point k-mesh for the density of states): 31 s on 16 vCPUs (AMD EPYC).", "Together these used 44 vCPU-minutes."]}}